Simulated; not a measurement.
{"formula": "TlAuSnTe2", "space_group": "P2/c", "property": "relaxed structure and formation energy", "method": {"name": "r²SCAN+rVV10", "program": "our DFT code"}, "notes": ["The values with spin–orbit coupling rest on a further run, with no atom moved. All the others leave it out. In our tests on six compounds, our DFT code and VASP differed by 0.01 eV per atom on average in the coupling's effect on the formation energy.", "The hull is built from a list of measured and predicted phases of these elements, in the same method. Most of those were relaxed by a learned potential and then loosely by DFT, which in a few left the potential's cell as it was.", "In our tests the cohesive energies of 22 transition metals missed by 0.4 eV per atom on average, and a compound carries its elements' errors in proportion.", "Without spin–orbit coupling, which lowers free atoms of Tl, Pb, Bi and Po, the cohesive energy is too high.", "The states at the Fermi level are averaged over about 0.1 eV.", "The formation energy is relative to hcp Tl, fcc Au, grey Sn and trigonal Te.", "Our list of phases has no other structure of this formula, so none was compared."], "structure": {"cell": {"a": 8.156, "b": 4.915, "c": 8.822, "beta": 113.31}, "sites": [["Tl", "2e", 0, 0.3019, 0.25], ["Au", "2b", 0.5, 0.5, 0], ["Sn", "2f", 0.5, 0.8382, 0.25], ["Te", "4g", 0.236, 0.2025, 1.0142]], "relaxed_in": "r²SCAN+rVV10", "before_relaxation": {"source": "a calculated one from the Alexandria database", "space_group": "P2/c", "cell": {"a": 8.234, "b": 5.244, "c": 8.607, "beta": 111.13}, "sites": [["Tl", "2e", 0, 0.3065, 0.25], ["Au", "2b", 0.5, 0.5, 0], ["Sn", "2f", 0.5, 0.8668, 0.25], ["Te", "4g", 0.2383, 0.2032, 0.9976]]}}, "values": {"formation_energy_eV_per_atom": -0.191, "energy_above_hull_meV_per_atom": 57, "cohesive_energy_eV_per_atom": 3.12, "band_gap_eV": 0.0, "states_at_fermi_level_per_eV_per_atom": 0.07, "unenhanced_sommerfeld_coefficient_mJ_per_K2_per_mol_of_atoms": 0.17, "density_g_per_cm3": 7.93, "volume_Å3_per_atom": 32.48, "magnetic_order": "none", "formation_energy_with_spin_orbit_eV_per_atom": -0.161, "band_gap_with_spin_orbit_eV": 0.0, "states_at_fermi_level_with_spin_orbit_per_eV_per_atom": 0.07, "dimensions_of_bonding": 3, "is_polar": false, "nearest_neighbours_Å": {"Au–Te": 2.65, "Au–Sn": 2.76, "Tl–Te": 3.38}, "neighbours": {"Tl": "6 Te (2 at 3.38, 2 at 3.39 and 2 at 3.43 Å) [TlTe₆ octahedron, angles 77 to 103°]", "Au": "2 Te at 2.65 Å and 2 Sn at 2.76 Å", "Sn": "2 Au at 2.76 Å and 2 Te at 2.94 Å [2 more Te at 3.75 Å]", "Te": "1 Au at 2.65 Å, 1 Sn at 2.94 Å (Au–Te–Sn 89°) and 3 Tl (1 at 3.38, 1 at 3.39 and 1 at 3.43 Å)"}, "shortest_distances_of_other_pairs_Å": {"Tl–Au": 3.91}, "lowest_mixture_of_other_formulas": [{"formula": "Tl2SnTe3", "space_group": "Pnma", "share_of_atoms": 0.6, "formation_energy_eV_per_atom": -0.316, "structure_is_from": "the Materials Project"}, {"formula": "AuSnTe", "space_group": "P2_13", "share_of_atoms": 0.3, "formation_energy_eV_per_atom": -0.196, "structure_is_by_analogy": true}, {"formula": "Au", "share_of_atoms": 0.1}], "energy_above_that_mixture_meV_per_atom": 57}, "notes_on_the_results": {"notes": ["DFT reaches this structure both by itself and after a learned potential has taken the relaxation's first steps. No distortion of lower symmetry was looked for, except any that an order of spins or orbitals brings, so the crystal may be unstable against one.", "Through its 6 Te, Tl shares edges with 6 Tl. That count leaves out Au and Sn.", "No lower state came from starting with parallel spins.", "It has no gap, as the valence and conduction bands overlap, by at least 0.23 eV.", "With spin–orbit coupling it has no gap, as the valence and conduction bands overlap by at least 0.22 eV. Without it there is none, as they overlap by at least 0.23 eV. The two overlaps come from different k-points, so a change in them needn't all be the coupling's."], "on_the_method": {"known_error": "On compounds with a large volume per atom in our tests, it missed measured formation enthalpies by 0.06 eV per atom and volumes by 1.7% on average. Its competing phases and elements may have used any of our builds. Put on one zero, their energies agreed within 0.13 meV per atom in nine of ten, but about one magnetic run in fifty ended in another state."}}, "run_times": {"relaxation_and_ground_state": ["The learned potential PET-MAD, first guess at the structure, which DFT may not use (10 atoms): 9 s on 4 vCPUs (AMD EPYC).", "Our DFT code, r²SCAN+rVV10 single point, 3 runs (10 atoms): from 27 s (96 k-points, light settings) to 39 s (36 k-points, spin-polarised) on 4 vCPUs (Intel Xeon), summing to 1.7 min.", "Our DFT code, r²SCAN+rVV10 single point, 2 runs (10 atoms, 96 k-points, spin-polarised, light settings): 6 to 13 s each on 16 vCPUs.", "Our DFT code, r²SCAN+rVV10 relaxation, 7 runs (10 atoms): from 9 s (48 k-points, 2 steps) to 43 s (120 k-points, 10 steps) on 16 vCPUs, summing to 2.9 min.", "Our DFT code, r²SCAN+rVV10 single point with band energies, 3 runs (10 atoms, 144 k-points): from 16 s (bands at 26 k-points) to 18 s (bands at 218 k-points) on 16 vCPUs (Intel Xeon), summing to 51 s.", "Our DFT code, r²SCAN+rVV10 single point with density of states (10 atoms, 54 k-points, 432-point k-mesh for the density of states): 19 s on 16 vCPUs (Intel Xeon).", "Our DFT code, r²SCAN+rVV10+SOC single point with density of states (10 atoms, 54 k-points, 432-point k-mesh for the density of states): 4.5 min on 16 vCPUs (Intel Xeon).", "Our DFT code, r²SCAN+rVV10+SOC single point with band energies (10 atoms, 54 k-points, bands at 14 k-points): 20 s on 16 vCPUs (Intel Xeon).", "Together these used 2.6 vCPU-hours."]}}